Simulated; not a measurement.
{"formula": "PrHo3S6", "space_group": "P2_1/m", "property": "orbital make-up of the electronic states", "method": {"name": "r²SCAN, with Löwdin's projections of the states", "program": "our DFT code", "known_error": "In our tests on 61 crystals, our DFT code and VASP agreed within 0.05 eV on a centre and 1 point on a share nine times in ten, but another choice of orbitals often changes a share by 10 to 60% of itself, and typically moves a centre by 0.1 eV, or by 0.3 for an early metal's d and 0.7 for a metal's p."}, "notes": ["Our DFT code projects the states on free atoms' orbitals, made orthogonal by Löwdin's method, and our own script averages over energy, so counts and shares are approximate.", "A shell's centre is the mean energy of the middle 80% of its filled states, over all its element's atoms, and its marks are the means around their 10% and 90% points. Its count includes its share of the bonds, so a formally empty shell has one too.", "Energies are from the valence-band top, and states are counted down to −17 eV. A shell may have gaps between its marks, so its centre is a mean and needn't be a level. Weight in a distant band can pull a mark far out, and the centre too.", "The shares of the highest filled and the lowest empty state are means over any states that are degenerate with them. Those within 0.3 eV can differ, since a flatter band nearby can outweigh that state.", "The rest of the states lies in shells that aren't named, such as most elements' outer s, or in no orbital, as between the atoms. Most metals' empty p shells aren't projected on, so their neighbours' counts and shares take in part of that weight.", "The d shells of Pr and Ho are wide enough to take in part of the neighbours' states, so their weight in the filled states can be too high.", "The remaining notes are on the crystal's structure and ground state.", "Pr and Ho are calculated as trivalent, with their 4f electrons held in the core, so those moments and levels are left out. Their PAW files are pslibrary's, regenerated with an added f projector that was set by agreement with VASP.", "The gap in r²SCAN is typically 20 to 30% too narrow, by our tests."], "values": {"filled_shells": {"Pr 5d": {"electrons_per_atom": 1.8, "centre_eV": null, "lower_mark_eV": null, "upper_mark_eV": -1.1}, "Ho 5d": {"electrons_per_atom": 1.8, "centre_eV": null, "lower_mark_eV": null, "upper_mark_eV": -1.3}, "S 3p": {"electrons_per_atom": 4.7, "centre_eV": -2.18, "lower_mark_eV": -3.6, "upper_mark_eV": -0.9}}, "shares_within_0.3_eV_of_the_valence_band_top_percent": {"S 3p": 93, "Ho 5d": 3, "Pr 5d": 1, "the rest": 3}, "shares_within_0.3_eV_of_the_conduction_band_bottom_percent": {"Pr 5d": 43, "Ho 5d": 39, "S 3p": 12, "the rest": 6}, "shares_of_the_highest_filled_state_percent": {"S 3p": 97, "the rest": 3}, "shares_of_the_lowest_empty_state_percent": {"Pr 5d": 41, "Ho 5d": 39, "S 3p": 13, "the rest": 6}}, "structure": {"cell": {"a": 11.043, "b": 3.979, "c": 11.321, "beta": 108.8}, "sites": [["Pr", "2e", 0.0497, 0.25, 0.1954], ["Ho", "2e", 0.1615, 0.25, 0.5871], ["Ho", "2e", 0.4421, 0.25, 0.3328], ["Ho", "2e", 0.6797, 0.25, 0.0019], ["S", "2e", 0.1195, 0.25, 0.9635], ["S", "2e", 0.3943, 0.25, 0.558], ["S", "2e", 0.4778, 0.25, 0.1115], ["S", "2e", 0.7332, 0.25, 0.7715], ["S", "2e", 0.8024, 0.25, 0.2514], ["S", "2e", 0.918, 0.25, 0.5928]], "relaxed_in": "r²SCAN", "starting_structure": "a calculated one from the Materials Project"}, "ground_state": {"method": "r²SCAN", "program": "our DFT code", "energy_above_hull_meV_per_atom": 0, "magnetic_order_without_4f_moments": "none"}, "notes_on_the_results": {"notes": ["Part of Pr 5d lies far down, among the s bands, which pull its lower mark down to −10.8 eV, and can pull its centre too, which comes out at −3.25 eV, so neither is given as a value.", "Part of Ho 5d lies far down, among the s bands, which pull its lower mark down to −11.8 eV, and can pull its centre too, which comes out at −3.63 eV, so neither is given as a value."]}, "run_times": {"this_property": ["Our DFT code, r²SCAN single point with density of states (20 atoms, 63 k-points, 504-point k-mesh for the density of states): 47 s on 16 vCPUs (AMD EPYC)."]}}